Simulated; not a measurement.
{"material": "amorphous Hf₇₆La₁₄Al₁₀ oxide", "family": "amorphous high-κ oxides", "design": {"base": "Hf", "second": "Al", "second_percent": 10, "third": "La", "third_percent": 14, "fourth": null, "fourth_percent": 0, "nitrogen": 0}, "nominal_atomic_percent": {"Al": 3.47, "Hf": 26.39, "La": 4.86, "O": 65.28}, "method": "One cell of this glass, which learned potentials quenched from the melt and DFT then relaxed. One cell's values scatter about the glass's. Springs kept the hot anions from pairing. So fast a quench leaves more disorder than a real glass has, and the composition may really crystallise or unmix. VASP then calculated the cells in r²SCAN+rVV10 at one k-point, without spin. A cell counts as relaxed if no force is over 0.15 eV/Å. A learned potential proposes how the ions follow a strain or a field, and directions in which it slides are pinned. That can leave one cell's modulus a fifth too high. The moduli are Voigt's averages, an upper bound. Neighbours are counted within 1.32 times the cation's usual distance to its three nearest anions, and their means are over the cations. The mean bond length averages each kind of bond's median. The formation energy is from the elements' crystals and molecules, whose runs had their own cutoff and k-meshes, with no correction. The electrons' responses are plain r²SCAN's. The spectrum is of independent electrons on a finer mesh, with the empty bands raised by HSE06's shift. Tauc's line is fitted where α is 30,000 to 200,000 per cm, and no gap is given where it ends well below the cells' lowest transitions. The index is at 633 nm, from ε∞ in a finite field, with that spectrum's dispersion.", "check_against_measurements": {"summary": "Against measurements on dense films and bulk glasses of oxides and oxynitrides, this method's mean error, and its root-mean-square error in a change, were: density 1% low and 5% (45 cases); Young's modulus 18% low and 21% (29 cases); index 1% high and 3% (34 cases); dielectric constant κ 3% low and 37% (76 cases); Tauc gap 13% low and 23% (31 cases, and 1 with no value). Over amorphous materials of all sorts, they were 1% high and 2% for 50 bond lengths, and 1% high and 13% for 53 coordination numbers. No formation energy or thermal conductivity was compared.", "properties": {"density": {"bar": "met", "least_change_taken_as_resolved": "12%"}, "Young's modulus": {"bar": "missed, with an error in a change of 21% (23% among films), against a bar of 11% and 64% for predicting no change", "least_change_taken_as_resolved": "26%"}, "refractive index": {"bar": "missed, with an error in a change of 4.1% among films, against a bar of 3.5% and 19% for predicting no change", "least_change_taken_as_resolved": "7%"}, "dielectric constant κ": {"bar": "missed, with an error in a change of 37% (45% among films), against a bar of 15% and 90% for predicting no change", "least_change_taken_as_resolved": "57%"}, "Tauc gap": {"bar": "missed, with an error in a change of 23%, against a bar of 9% and 39% for predicting no change", "least_change_taken_as_resolved": "26%"}, "mean bond length": {"bar": "missed, with an error in a change of 2.7% among films, against a bar of 2% and 22% for predicting no change", "least_change_taken_as_resolved": "4%"}, "mean coordination number": {"bar": "missed, with an error in a change of 13% (15% among films), against a bar of 10% and 69% for predicting no change", "least_change_taken_as_resolved": "17%"}}}, "atoms_in_the_cell": {"Al": 3, "Hf": 26, "La": 5, "O": 64}, "density_g_per_cm3": 8.352, "youngs_modulus_gpa": 142.568, "mean_coordination": 6.294, "mean_bond_length_angstrom": 2.16, "formation_energy_ev_per_atom": -3.715, "static_dielectric_constant": 17.224, "refractive_index": 2.034, "tauc_gap_ev": 5.58, "bulk_modulus_gpa": 124.551, "shear_modulus_gpa": 54.447, "electronic_dielectric_constant": 4.025, "hse06_gap_between_levels_at_gamma_ev": 5.432, "failures": [], "structure_from_the_learned_potential": {"cubic_cell_side_angstrom": 10.876, "positions_angstrom": {"Al": [[5.161, 9.659, 2.347], [10.007, 0.379, 3.335], [9.792, 8.951, 1.418]], "Hf": [[6.082, 6.939, 3.671], [6.227, 6.677, 8.739], [1.822, 10.841, 1.65], [8.299, 5.096, 5.29], [5.025, 5.011, 6.214], [7.809, 2.787, 2.676], [4.43, 1.966, 4.031], [4.566, 1.796, 0.836], [1.559, 10.458, 5.378], [7.764, 4.144, 8.272], [5.106, 9.937, 10.171], [9.81, 7.905, 4.667], [4.477, 8.536, 6.856], [3.952, 7.218, 0.896], [7.7, 9.437, 7.648], [10.708, 10.245, 9.788], [9.766, 5.511, 2.257], [8.007, 0.886, 10.479], [2.331, 2.812, 6.151], [6.252, 4.866, 0.641], [2.366, 4.016, 2.358], [2.555, 0.54, 8.664], [1.752, 7.768, 9.384], [0.353, 5.122, 7.375], [9.298, 6.614, 10.07], [7.192, 10.352, 4.643]], "La": [[3.31, 4.495, 9.266], [2.324, 7.464, 4.078], [5.631, 1.592, 7.681], [0.178, 2.949, 0.004], [9.76, 1.451, 6.902]], "O": [[3.43, 8.672, 10.265], [9.491, 10.142, 8.102], [1.602, 6.618, 7.813], [9.603, 9.507, 3.088], [2.64, 3.371, 0.441], [9.936, 1.27, 9.596], [2.986, 3.584, 4.251], [9.036, 10.067, 0.216], [8.309, 0.987, 3.607], [1.841, 9.983, 3.413], [0.026, 6.887, 3.227], [4.064, 8.261, 2.733], [8.488, 9.065, 5.664], [6.355, 5.035, 4.581], [8.06, 7.713, 8.756], [7.489, 0.525, 6.424], [7.086, 5.833, 6.98], [5.496, 6.12, 1.983], [5.282, 3.394, 10.711], [1.293, 0.941, 7.056], [8.407, 3.458, 6.529], [4.073, 10.308, 7.935], [5.066, 6.154, 10.361], [9.043, 3.973, 3.787], [3.159, 1.872, 2.36], [8.202, 6.668, 3.861], [7.462, 5.428, 9.963], [10.134, 5.139, 0.282], [1.058, 3.948, 8.859], [7.597, 2.364, 9.049], [6.834, 10.708, 9.082], [10.674, 0.555, 4.93], [9.942, 6.166, 5.884], [1.483, 0.682, 10.433], [0.596, 9.394, 0.846], [5.629, 8.721, 0.783], [3.921, 10.608, 1.293], [0.463, 3.498, 6.185], [3.017, 1.086, 5.158], [3.312, 2.303, 7.894], [10.67, 7.982, 9.714], [1.436, 9.668, 8.625], [5.673, 4.157, 8.06], [3.012, 9.061, 5.721], [4.672, 6.897, 5.14], [7.867, 4.66, 1.737], [4.229, 0.965, 9.893], [5.148, 2.869, 5.685], [5.434, 0.198, 3.672], [6.255, 0.607, 0.646], [6.083, 9.299, 6.109], [9.14, 7.332, 1.126], [0.55, 8.67, 5.414], [0.19, 1.06, 2.107], [5.744, 8.583, 8.639], [6.583, 8.883, 3.328], [2.419, 6.365, 10.621], [0.441, 4.13, 2.303], [9.548, 5.193, 8.489], [8.618, 2.219, 1.005], [4.527, 6.598, 7.643], [5.765, 2.798, 2.474], [3.082, 4.615, 6.684], [2.915, 5.911, 2.289]]}}, "structure_relaxed_by_dft": {"cubic_cell_side_angstrom": 10.859, "positions_angstrom": {"Al": [[5.172, 9.654, 2.331], [9.983, 0.39, 3.332], [9.771, 8.934, 1.427]], "Hf": [[6.076, 6.923, 3.659], [6.213, 6.669, 8.724], [1.827, 10.834, 1.664], [8.281, 5.089, 5.284], [5.001, 4.998, 6.19], [7.784, 2.799, 2.677], [4.415, 1.954, 4.019], [4.535, 1.81, 0.832], [1.541, 10.436, 5.395], [7.747, 4.147, 8.264], [5.11, 9.93, 10.147], [9.798, 7.884, 4.668], [4.474, 8.521, 6.845], [3.948, 7.213, 0.889], [7.685, 9.419, 7.624], [10.695, 10.221, 9.778], [9.747, 5.504, 2.248], [7.996, 0.888, 10.469], [2.325, 2.789, 6.142], [6.234, 4.853, 0.632], [2.367, 4.015, 2.36], [2.563, 0.545, 8.665], [1.756, 7.758, 9.359], [0.352, 5.1, 7.355], [9.279, 6.605, 10.052], [7.198, 10.328, 4.618]], "La": [[3.307, 4.506, 9.23], [2.326, 7.477, 4.06], [5.635, 1.591, 7.678], [0.18, 2.935, 0.021], [9.731, 1.457, 6.911]], "O": [[3.44, 8.658, 10.224], [9.473, 10.116, 8.093], [1.608, 6.579, 7.814], [9.57, 9.498, 3.099], [2.684, 3.351, 0.459], [9.93, 1.26, 9.583], [2.99, 3.576, 4.243], [9.021, 10.056, 0.227], [8.289, 1.003, 3.594], [1.83, 9.957, 3.423], [0.027, 6.892, 3.213], [4.063, 8.266, 2.714], [8.463, 9.03, 5.656], [6.342, 5.011, 4.562], [8.048, 7.696, 8.745], [7.481, 0.517, 6.404], [7.077, 5.831, 6.962], [5.479, 6.111, 1.977], [5.291, 3.375, 10.665], [1.293, 0.946, 7.054], [8.38, 3.455, 6.518], [4.084, 10.307, 7.924], [5.056, 6.141, 10.342], [9.033, 3.972, 3.777], [3.12, 1.835, 2.368], [8.188, 6.66, 3.861], [7.451, 5.421, 9.947], [10.094, 5.115, 0.282], [1.051, 3.911, 8.84], [7.613, 2.359, 9.026], [6.834, 10.694, 9.067], [10.641, 0.543, 4.934], [9.939, 6.144, 5.88], [1.497, 0.676, 10.439], [0.594, 9.374, 0.862], [5.638, 8.709, 0.772], [3.923, 10.589, 1.27], [0.453, 3.479, 6.165], [3.003, 1.07, 5.143], [3.313, 2.301, 7.88], [10.66, 7.97, 9.706], [1.439, 9.659, 8.608], [5.659, 4.155, 8.032], [2.996, 9.05, 5.736], [4.67, 6.89, 5.135], [7.844, 4.665, 1.739], [4.228, 0.968, 9.87], [5.12, 2.864, 5.672], [5.427, 0.19, 3.655], [6.241, 0.609, 0.638], [6.065, 9.3, 6.085], [9.114, 7.321, 1.121], [0.547, 8.644, 5.431], [0.191, 1.068, 2.11], [5.739, 8.576, 8.604], [6.58, 8.862, 3.312], [2.408, 6.36, 10.611], [0.445, 4.123, 2.292], [9.54, 5.174, 8.482], [8.602, 2.231, 1.007], [4.513, 6.577, 7.633], [5.73, 2.791, 2.462], [3.055, 4.61, 6.657], [2.906, 5.911, 2.287]]}}, "run_times": ["melt and quench on the learned potential PET-MAD-S 1.6 (with VASP's single points, to correct its pressure), 6 runs (98 atoms): 3,869 to 9,129 s each on 4 vCPUs (AMD EPYC, Intel Xeon).", "r²SCAN+rVV10 relaxation in VASP, 6 runs (98 atoms): 571 to 8,582 s each on 16 vCPUs (AMD EPYC).", "r²SCAN response to a field in VASP, 4 runs (98 atoms): 1,157 to 2,468 s each on 16 vCPUs (AMD EPYC, Intel Xeon).", "r²SCAN+rVV10 force constants in VASP, 4 runs (98 atoms): 894 to 2,501 s each on 16 vCPUs (AMD EPYC).", "r²SCAN+rVV10 elastic constants in VASP, 6 runs (98 atoms): 1,133 to 1,639 s each on 16 vCPUs (AMD EPYC).", "HSE06 levels in VASP, 4 runs (98 atoms): 209 to 453 s each on 16 vCPUs (AMD EPYC, Intel Xeon).", "r²SCAN optical spectrum in VASP, 4 runs (98 atoms): 553 to 1,128 s each on 16 vCPUs (AMD EPYC, Intel Xeon)."]}